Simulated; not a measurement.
{"formula": "KCoBr2F", "space_group": "P2_1/m", "property": "magnetic ground state among collinear orders", "method": {"name": "r²SCAN+U+rVV10 (U = 2.3 eV on Co)", "program": "dft", "known_error": "On oxides and halides with a U in our tests, it told rightly whether a magnet has a net moment or is an antiferromagnet in 158 of 184, missed measured ordered moments by 0.3 μB on average, and gave an order to 10 of 11 that really have none. Its competing phases and elements may have used any of our builds. Put on one zero, their energies agreed within 0.13 meV per atom in nine of ten, but about one magnetic run in fifty ended in another state."}, "notes": ["The moments are spins alone, and a site's is that within a sphere whose radius is about 0.4 of its atom's shortest bond.", "A label such as Br1 counts that element's sites, in the structure's order.", "In our tests on five chlorides and bromides, the gap in r²SCAN with a U was up to 1.5 eV too narrow. We have tested no fluoride, whose gap may be several eV too narrow."], "caution": "Some of these results are doubtful; see the notes after them.", "structure": {"cell": {"a": 7.304, "b": 3.968, "c": 9.4, "beta": 121.41}, "sites": [["K", "2e", 0.2844, 0.25, 0.1517], ["Co", "2e", 0.031, 0.25, 0.6833], ["Br", "2e", 0.2278, 0.25, 0.5146], ["Br", "2e", 0.7308, 0.25, 0.14], ["F", "2e", 0.9017, 0.25, 0.8168]], "relaxed_in": "r²SCAN+U+rVV10 (U = 2.3 eV on Co)", "starting_structure": "a calculated one from the Alexandria database"}, "values": {"magnetic_order": "antiferromagnetic", "kind_of_order_is_decided_in_this_method": true, "net_moment_μB_per_formula_unit": 0.0, "site_moments_μB": {"Co": [2.49, -2.49], "Br1": [0.07, -0.07], "Br2": [0.07, -0.07], "F": [0.06, -0.06]}, "list_of_orders": [{"order": "the ground state's order (spins opposed in none of the Co–Co pairs at 3.79 Å, none at 6.51 Å and all at 6.62 Å)", "energy_meV_per_magnetic_atom": -1.7}, {"order": "spins opposed in none of the Co–Co pairs at 3.79 Å, all at 6.51 Å and all at 6.62 Å", "energy_meV_per_magnetic_atom": -1.7}, {"order": "spins opposed in none of the Co–Co pairs at 3.79 Å, all at 6.51 Å and none at 6.62 Å", "energy_meV_per_magnetic_atom": -0.1}, {"order": "parallel spins", "energy_meV_per_magnetic_atom": 0}, {"order": "spins opposed in all of the Co–Co pairs at 3.79 Å, none at 6.51 Å and all at 6.62 Å", "energy_meV_per_magnetic_atom": 0.3}]}, "ground_state": {"method": "r²SCAN+U+rVV10", "program": "dft", "energy_above_hull_meV_per_atom": 49}, "notes_on_the_results": {"notes": ["By their coarse meshes of k-points, the list's energies can be several meV off.", "The crystal's relaxation moved far from the starting structure.", "Spins are parallel out to 6.51 Å, and opposed in all of the Co–Co pairs at 6.62 Å and in none at 6.77 Å. The spins form alternating (100) layers, 6.2 Å apart.", "This is the lowest state found from 16 collinear starts. The list's distances and energies, per Co, are from rougher runs with fewer k-points, on the structure relaxed from parallel spins. With the full k-points, and relaxed only where that promised a gain, this state lies 1.7 meV per Co below parallel spins. Relaxing this order promised next to no gain, so its structure is the one to which the parallel start relaxed. The list leaves out further states, from +0.3 up.", "The electrons with a U may settle in several states, and this is the lowest that a search found in this cell."]}}